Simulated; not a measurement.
{"formula": "La2MnFeSi4", "space_group": "Amm2", "property": "orbital make-up of the electronic states", "method": {"name": "r²SCAN, with Löwdin's projections of the states", "program": "our DFT code", "known_error": "In our tests on 61 crystals, our DFT code and VASP agreed within 0.05 eV on a centre and 1 point on a share nine times in ten, but another choice of orbitals often changes a share by 10 to 60% of itself, and typically moves a centre by 0.1 eV, or by 0.3 for an early metal's d and 0.7 for a metal's p."}, "notes": ["Our DFT code projects the states on free atoms' orbitals, made orthogonal by Löwdin's method, and our own script averages over energy, so counts and shares are approximate.", "A shell's centre is the mean energy of the middle 80% of its filled states, over all its element's atoms, and its marks are the means around their 10% and 90% points. Its count includes its share of the bonds, so a formally empty shell has one too.", "Energies are from the Fermi level, and states are counted down to −12 eV, or −17 for La 5d and Si 3p. A shell may have gaps between its marks, so its centre is a mean and needn't be a level. Weight in a distant band can pull a mark far out, and the centre too.", "Densities of states are of both spins, and are converged to about 5%, except beside narrow peaks and in dips. Those at the Fermi level are averaged over about 0.1 eV, so beside a steep edge they take in its tail.", "The rest of the states lies in shells that aren't named, such as most elements' outer s, or in no orbital, as between the atoms. Most metals' empty p shells aren't projected on, so their neighbours' counts and shares take in part of that weight.", "The d shell of La is wide enough to take in part of the neighbours' states, so its weight in the filled states and at the Fermi level can be too high.", "The f shell of La is empty in the free atom, so its count is mixed in from other states, and its weight in the filled states and at the Fermi level depends much on the projection.", "The remaining notes are on the crystal's structure and ground state.", "r²SCAN puts the magnetic metals Cr, Fe and Co too low in energy beside many of their compounds, so one that has been made can seem unstable, most of all where that element is among its competing phases.", "r²SCAN can give a metal moments that are too large, or that the real one lacks, and can choose the wrong order."], "caution": "The crystal's structure or ground state is in some doubt; see the notes after the results.", "structure": {"cell": {"a": 4.128, "b": 4.26, "c": 17.346}, "sites": [["La", "2a", 0, 0, 0], ["La", "2b", 0.5, 0, 0.2055], ["Mn", "2a", 0, 0, 0.3522], ["Fe", "2b", 0.5, 0, 0.8529], ["Si", "2a", 0, 0, 0.6376], ["Si", "2a", 0, 0, 0.7828], ["Si", "2b", 0.5, 0, 0.4241], ["Si", "2b", 0.5, 0, 0.5675]], "relaxed_in": "r²SCAN", "starting_structure": "a calculated one from the Open Quantum Materials Database"}, "values": {"filled_shells": {"La 5d": {"electrons_per_atom": 2.3, "centre_eV": -2.73, "lower_mark_eV": -8.2, "upper_mark_eV": -0.6}, "La 4f": {"electrons_per_atom": 0.2, "centre_eV": -1.8, "lower_mark_eV": -5.6, "upper_mark_eV": -0.2}, "Mn 3d": {"electrons_per_atom": 5.6, "centre_eV": -3.01, "lower_mark_eV": -4.4, "upper_mark_eV": -1.0}, "Fe 3d": {"electrons_per_atom": 6.8, "centre_eV": -2.18, "lower_mark_eV": -3.8, "upper_mark_eV": -0.4}, "Si 3p": {"electrons_per_atom": 3.0, "centre_eV": -3.35, "lower_mark_eV": -7.0, "upper_mark_eV": -1.2}}, "states_at_the_fermi_level_per_eV_per_atom": 0.42, "mean_states_per_eV_per_atom_in_ranges_from_the_fermi_level": {"−1.5 to 0 eV": 0.58, "−0.3 to 0 eV": 0.45, "0 to 0.3 eV": 0.48, "0 to 1.5 eV": 0.66}, "shares_at_the_fermi_level_percent": {"Fe 3d": 25, "La 5d": 20, "Mn 3d": 20, "Si 3p": 17, "La 4f": 5, "the rest": 13}, "states_at_the_fermi_level_per_eV_per_atom_of_its_element": {"La 5d": 0.33, "La 4f": 0.084, "Mn 3d": 0.66, "Fe 3d": 0.85, "Si 3p": 0.14}}, "ground_state": {"method": "r²SCAN", "program": "our DFT code", "energy_above_hull_meV_per_atom": 15, "magnetic_order": "antiferromagnetic", "kind_of_order_is_decided_in_this_method": false}, "notes_on_the_results": {"notes": ["Within 1.5 eV of the Fermi level the density of states, per eV and atom and averaged over about 0.1 eV, is highest (0.97) at +1.45 eV. Within 1.5 eV of the Fermi level it is lowest (0.38) at −0.05 eV.", "The remaining notes are on the crystal's structure and ground state.", "The magnetic order is undecided, since the lowest states are too close to rank with confidence.", "Against the structure on which the magnetic orders were first compared, the lowest one's relaxation strains the crystal by up to 1.8% and shifts atoms by up to 0.06 Å."]}, "run_times": {"this_property": ["Our DFT code, r²SCAN single point with density of states (16 atoms, 216 k-points, 1,024-point k-mesh for the density of states, spin-polarised): 1.7 min on 16 vCPUs (AMD EPYC)."]}}